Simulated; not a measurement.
{"formula": "Nb2Co7", "space_group": "Fmmm", "property": "relaxed structure and formation energy", "method": {"name": "r²SCAN", "program": "dft", "known_error": "On magnetic metals in our tests, it missed measured formation enthalpies by 0.08 eV per atom and volumes by 2% on average."}, "notes": ["A learned potential took the relaxation's first steps, and DFT finished it. No distortion of lower symmetry was looked for, except any that an order of spins or orbitals brings, so the crystal may be unstable against one.", "The hull is built from a list of measured and predicted phases of these elements, in the same method. Most of those were relaxed by a learned potential and then loosely by DFT, which in a few left the potential's cell as it was.", "In our tests the cohesive energies of 22 transition metals missed by 0.4 eV per atom on average, and a compound carries its elements' errors in proportion.", "The states at the Fermi level are averaged over about 0.1 eV.", "A label such as Co1 counts that element's sites, in the structure's order.", "The formation energy is relative to bcc Nb and ferromagnetic fcc Co (lower in r²SCAN than its usual form).", "Our list of phases has no other structure of this formula, so none was compared.", "r²SCAN puts the magnetic metals Cr, Fe and Co too low in energy beside many of their compounds, so one that has been made can seem unstable, most of all where that element is among its competing phases. In our tests, the formation energies of CoSb, Co₂P, Zr₂Co, HfCo₂, FeGe, FeSi and Cr₃Si lay about 0.1 to 0.2 eV per atom above measured ones, but those of Pt's alloys with Cr or Fe (CrPt₃, FePt, FePt₃ and Fe₃Pt) lay about as far below.", "r²SCAN can give a metal moments that are too large, or that the real one lacks, and can choose the wrong order."], "values": {"formation_energy_eV_per_atom": -0.046, "energy_above_hull_meV_per_atom": 11, "cohesive_energy_eV_per_atom": 5.15, "band_gap_eV": 0.0, "states_at_fermi_level_per_eV_per_atom": 1.0, "unenhanced_sommerfeld_coefficient_mJ_per_K2_per_mol_of_atoms": 2.35, "density_g_per_cm3": 9.03, "volume_Å3_per_atom": 12.22, "magnetic_order": "ferromagnetic", "kind_of_order_is_decided_in_this_method": true, "net_moment_μB_per_formula_unit": 9.78, "dimensions_of_bonding": 3, "is_polar": false, "nearest_neighbours_Å": {"Co–Co": 2.23, "Nb–Co": 2.63}, "neighbours": {"Nb": "14 Co at 2.63 to 2.85 Å and 1 Nb at 3.17 Å", "Co1": "8 Co (4 at 2.36 and 4 at 2.49 Å) and 4 Nb at 2.74 Å [icosahedron]", "Co2": "8 Co (2 at 2.23, 2 at 2.36 and 4 at 2.48 Å) and 4 Nb at 2.84 Å [icosahedron]", "Co3": "9 Co at 2.28 to 2.83 Å and 4 Nb (1 at 2.63, 2 at 2.65 and 1 at 2.85 Å)"}, "lowest_mixture_of_other_formulas": [{"formula": "Co", "share_of_atoms": 0.556}, {"formula": "NbCo", "space_group": "Pm-3m", "share_of_atoms": 0.444, "formation_energy_eV_per_atom": -0.127, "structure_is_from": "the Materials Project"}], "energy_above_that_mixture_meV_per_atom": 11}, "structure": {"cell": {"a": 4.456, "b": 8.31, "c": 11.884}, "sites": [["Nb", "8i", 0, 0, 0.3665], ["Co", "4a", 0, 0, 0], ["Co", "8e", 0.25, 0.25, 0], ["Co", "16m", 0, 0.1625, 0.1763]], "relaxed_in": "r²SCAN", "before_relaxation": {"source": "a calculated one from the Materials Cloud three-dimensional crystals database, as copied in the data set Massive Atomic Diversity", "space_group": "C2/m", "cell": {"a": 4.512, "b": 7.972, "c": 6.094, "beta": 106.64}, "sites": [["Nb", "4i", 0.3965, 0, 0.7377], ["Co", "2a", 0, 0, 0], ["Co", "4e", 0.25, 0.25, 0], ["Co", "8j", 0.1328, 0.1629, 0.3487]]}}, "notes_on_the_results": {"notes": ["The crystal's relaxation began in space group C2/m with 9 atoms in the primitive cell, and ended within 0.03 Å of the higher symmetry of space group Fmmm."]}, "run_times": {"relaxation_and_ground_state": ["r²SCAN single point, 5 runs (9 atoms): from 26 s (80 k-points, spin-polarised) to 2.0 min (480 k-points, spin-polarised, light settings) on 4 vCPUs, summing to 4.6 min.", "r²SCAN single point, 13 runs (spin-polarised): from 15 s (18 atoms, 240 k-points, light settings) to 2.3 min (9 atoms, 480 k-points, light settings) on 16 vCPUs, summing to 11 min.", "r²SCAN single point (9 atoms, 480 k-points, spin-polarised, light settings): 2.7 min on 32 vCPUs (AMD EPYC).", "r²SCAN relaxation, 9 runs (spin-polarised): from 2.0 min (9 atoms, 360 k-points, 10 steps) to 6.0 min (9 atoms, 375 k-points, 9 steps) on 16 vCPUs, summing to 32 min.", "r²SCAN single point, with its SCF unconverged (9 atoms, 480 k-points, spin-polarised, light settings): 3.2 min on 4 vCPUs (AMD EPYC).", "r²SCAN single point with band energies (9 atoms, 864 k-points, bands at 313 k-points, spin-polarised): 38 s on 16 vCPUs (AMD EPYC).", "Together these used 13 vCPU-hours."]}}